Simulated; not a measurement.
{"series": "A molecule breaks one of a surface atom's bonds (the proton's relay: none; the surface: Si₀.₅Ge₀.₅(100)-(2×1), with one H on each dimer atom; the site: 4; the bond: to *GeH (a dimer bond); the atom's end groups: H; the atom's bonds to the solid: 3)", "what_changes": "the etchant", "about": "These values are gathered from the members' own records, and the series may have further members that aren't given here. A pair of members is compared in the methods that have both. The methods disagree on it if two put it in opposite orders, each by more than any stated margin, and it's otherwise too close to tell if one is within that margin. Signs are counted likewise. A percentage is null where the mean size is within the margin. Agreement between methods doesn't show that they're right.", "quantities": [{"quantity": "the barrier from the lowest earlier minimum on the surface to the saddle, in eV", "methods_and_checks": [{"for": ["Cl₂"], "about": "Plane-wave PAW DFT on slabs in the DFT code, with no zero-point terms. A learned potential proposed the structures, r²SCAN+rVV10 converged them, and any other method is a single point on those. Where 17 saddles from the same search were set against experiments, mostly for small molecules on silicon and metals, r²SCAN+rVV10's energy from the gas was off by 0.38 eV on average (70% of their mean size), and too low in 16. Against seven measured activation energies of eliminations from silanes, halodisilanes and germanes in the gas, r²SCAN+rVV10 with zero-point terms was off by 0.18 eV on average (8%), and missed our mark on the changes between like reactions (0.28 eV off, or about 100% of their mean size). On those molecules ωB97M-V (7%) and CCSD(T) (5%) met our marks. The highest step of one atom's removal didn't predict the measured activation energies of eight whole etches of Si and SiO₂, and missed our mark. Three of those, all by halogens or their atoms, had a stage for which no path to a stable product was found, and the other five were off by 0.8 eV on average (about 80%). RPBE has no dispersion term, so can put a state that dispersion binds, as it does a large adsorbed molecule, far too high. The methods' agreement is therefore also counted without it. A value “on a cluster” is a hybrid's on the slab, corrected to the named method on a cluster that is cut from it, and so isn't independent of that hybrid's."}, {"for": ["F₂", "HCl", "HF", "H₂O", "H₂O₂"], "about": "Plane-wave PAW DFT on slabs in the DFT code, with no zero-point terms. A learned potential proposed the structures, r²SCAN+rVV10 converged them, and any other method is a single point on those. Where 17 saddles from the same search were set against experiments, mostly for small molecules on silicon and metals, r²SCAN+rVV10's energy from the gas was off by 0.38 eV on average (70% of their mean size), and too low in 16. Against seven measured activation energies of eliminations from silanes, halodisilanes and germanes in the gas, r²SCAN+rVV10 with zero-point terms was off by 0.18 eV on average (8%), and missed our mark on the changes between like reactions (0.28 eV off, or about 100% of their mean size). On those molecules ωB97M-V (7%) and CCSD(T) (5%) met our marks. The highest step of one atom's removal didn't predict the measured activation energies of eight whole etches of Si and SiO₂, and missed our mark. Three of those, all by halogens or their atoms, had a stage for which no path to a stable product was found, and the other five were off by 0.8 eV on average (about 80%). RPBE has no dispersion term, so can put a state that dispersion binds, as it does a large adsorbed molecule, far too high. The methods' agreement is therefore also counted without it."}], "members": [{"member": "Cl₂", "note": "Its own record lists a doubt. A search for the etchant's first reaction there has a record of its own. Its path was found by leading the etchant in along one line, and a free one may react elsewhere first. Its molecule's second half binds only later, and may well land elsewhere.", "r²SCAN+rVV10": 0.34, "HSE06-D3(BJ)": 0.52, "rev-vdW-DF2": 0.27, "RPBE": 0.39, "ωB97M-V on a cluster": 0.89}, {"member": "F₂", "note": "No path was found. A search for the etchant's first reaction there has a record of its own."}, {"member": "HCl", "note": "Its own record lists a doubt.", "r²SCAN+rVV10": 1.37, "HSE06-D3(BJ)": 1.51, "rev-vdW-DF2": 1.26, "RPBE": 1.42, "ωB97M-V": 1.62}, {"member": "HF", "note": "Its own record lists a doubt.", "r²SCAN+rVV10": 1.45, "HSE06-D3(BJ)": 1.54, "rev-vdW-DF2": 1.32, "RPBE": 1.4, "ωB97M-V": 1.61}, {"member": "H₂O", "note": "Its own record lists a doubt.", "r²SCAN+rVV10": 1.21, "HSE06-D3(BJ)": 1.25, "rev-vdW-DF2": 1.11, "RPBE": 1.22, "ωB97M-V": 1.33}, {"member": "H₂O₂", "note": "No path was found. A search for the etchant's first reaction there has a record of its own."}], "agreement": {"margin": 0.03, "all methods but RPBE and ωB97M-V on a cluster": {"on_each_member's_sign": {"agree": 4, "disagree": 0}, "on_each_pair's_order": {"agree": 5, "disagree": 0, "too_close_to_tell": 1}}, "all methods": {"on_each_member's_sign": {"agree": 4, "disagree": 0}, "on_each_pair's_order": {"agree": 5, "disagree": 0, "too_close_to_tell": 1}}, "HSE06-D3(BJ) against r²SCAN+rVV10": {"on_each_member's_sign": {"agree": 4, "disagree": 0}, "on_each_pair's_order": {"agree": 5, "disagree": 0, "too_close_to_tell": 1}, "mean_difference": 0.113, "mean_absolute_difference_as_percent_of_the_mean_size": 10.3, "mean_absolute_difference_in_changes_between_members_as_percent_of_their_mean_size": 13.5}, "rev-vdW-DF2 against r²SCAN+rVV10": {"on_each_member's_sign": {"agree": 4, "disagree": 0}, "on_each_pair's_order": {"agree": 6, "disagree": 0}, "mean_difference": -0.102, "mean_absolute_difference_as_percent_of_the_mean_size": 9.4, "mean_absolute_difference_in_changes_between_members_as_percent_of_their_mean_size": 5.4}, "ωB97M-V against r²SCAN+rVV10": {"on_each_member's_sign": {"agree": 3, "disagree": 0}, "on_each_pair's_order": {"agree": 2, "disagree": 0, "too_close_to_tell": 1}, "mean_difference": 0.177, "mean_absolute_difference_as_percent_of_the_mean_size": 13.2, "mean_absolute_difference_in_changes_between_members_as_percent_of_their_mean_size": 54.2}, "RPBE against r²SCAN+rVV10": {"on_each_member's_sign": {"agree": 4, "disagree": 0}, "on_each_pair's_order": {"agree": 5, "disagree": 0, "too_close_to_tell": 1}, "mean_difference": 0.015, "mean_absolute_difference_as_percent_of_the_mean_size": 3.7, "mean_absolute_difference_in_changes_between_members_as_percent_of_their_mean_size": 9.7}}}, {"quantity": "the largest rise on the whole way from the reactants to the products, any desorption included, in eV", "methods_and_checks": [{"for": ["Cl₂"], "about": "Plane-wave PAW DFT on slabs in the DFT code, with no zero-point terms. A learned potential proposed the structures, r²SCAN+rVV10 converged them, and any other method is a single point on those. Where 17 saddles from the same search were set against experiments, mostly for small molecules on silicon and metals, r²SCAN+rVV10's energy from the gas was off by 0.38 eV on average (70% of their mean size), and too low in 16. Against seven measured activation energies of eliminations from silanes, halodisilanes and germanes in the gas, r²SCAN+rVV10 with zero-point terms was off by 0.18 eV on average (8%), and missed our mark on the changes between like reactions (0.28 eV off, or about 100% of their mean size). On those molecules ωB97M-V (7%) and CCSD(T) (5%) met our marks. The highest step of one atom's removal didn't predict the measured activation energies of eight whole etches of Si and SiO₂, and missed our mark. Three of those, all by halogens or their atoms, had a stage for which no path to a stable product was found, and the other five were off by 0.8 eV on average (about 80%). RPBE has no dispersion term, so can put a state that dispersion binds, as it does a large adsorbed molecule, far too high. The methods' agreement is therefore also counted without it. A value “on a cluster” is a hybrid's on the slab, corrected to the named method on a cluster that is cut from it, and so isn't independent of that hybrid's."}, {"for": ["F₂", "HCl", "HF", "H₂O", "H₂O₂"], "about": "Plane-wave PAW DFT on slabs in the DFT code, with no zero-point terms. A learned potential proposed the structures, r²SCAN+rVV10 converged them, and any other method is a single point on those. Where 17 saddles from the same search were set against experiments, mostly for small molecules on silicon and metals, r²SCAN+rVV10's energy from the gas was off by 0.38 eV on average (70% of their mean size), and too low in 16. Against seven measured activation energies of eliminations from silanes, halodisilanes and germanes in the gas, r²SCAN+rVV10 with zero-point terms was off by 0.18 eV on average (8%), and missed our mark on the changes between like reactions (0.28 eV off, or about 100% of their mean size). On those molecules ωB97M-V (7%) and CCSD(T) (5%) met our marks. The highest step of one atom's removal didn't predict the measured activation energies of eight whole etches of Si and SiO₂, and missed our mark. Three of those, all by halogens or their atoms, had a stage for which no path to a stable product was found, and the other five were off by 0.8 eV on average (about 80%). RPBE has no dispersion term, so can put a state that dispersion binds, as it does a large adsorbed molecule, far too high. The methods' agreement is therefore also counted without it."}], "members": [{"member": "Cl₂", "note": "Its own record lists a doubt. A search for the etchant's first reaction there has a record of its own. Its path was found by leading the etchant in along one line, and a free one may react elsewhere first. Its molecule's second half binds only later, and may well land elsewhere.", "r²SCAN+rVV10": 0.34, "HSE06-D3(BJ)": 0.52, "rev-vdW-DF2": 0.27, "RPBE": 0.44, "ωB97M-V on a cluster": 0.89}, {"member": "F₂", "note": "No path was found. A search for the etchant's first reaction there has a record of its own."}, {"member": "HCl", "note": "Its own record lists a doubt.", "r²SCAN+rVV10": 1.37, "HSE06-D3(BJ)": 1.51, "rev-vdW-DF2": 1.26, "RPBE": 1.56, "ωB97M-V": 1.62}, {"member": "HF", "note": "Its own record lists a doubt.", "r²SCAN+rVV10": 1.45, "HSE06-D3(BJ)": 1.54, "rev-vdW-DF2": 1.32, "RPBE": 1.44, "ωB97M-V": 1.61}, {"member": "H₂O", "note": "Its own record lists a doubt.", "r²SCAN+rVV10": 1.21, "HSE06-D3(BJ)": 1.25, "rev-vdW-DF2": 1.11, "RPBE": 1.32, "ωB97M-V": 1.33}, {"member": "H₂O₂", "note": "No path was found. A search for the etchant's first reaction there has a record of its own."}], "agreement": {"margin": 0.03, "all methods but RPBE and ωB97M-V on a cluster": {"on_each_member's_sign": {"agree": 4, "disagree": 0}, "on_each_pair's_order": {"agree": 5, "disagree": 0, "too_close_to_tell": 1}}, "all methods": {"on_each_member's_sign": {"agree": 4, "disagree": 0}, "on_each_pair's_order": {"agree": 5, "disagree": 1}}, "HSE06-D3(BJ) against r²SCAN+rVV10": {"on_each_member's_sign": {"agree": 4, "disagree": 0}, "on_each_pair's_order": {"agree": 5, "disagree": 0, "too_close_to_tell": 1}, "mean_difference": 0.113, "mean_absolute_difference_as_percent_of_the_mean_size": 10.3, "mean_absolute_difference_in_changes_between_members_as_percent_of_their_mean_size": 13.5}, "rev-vdW-DF2 against r²SCAN+rVV10": {"on_each_member's_sign": {"agree": 4, "disagree": 0}, "on_each_pair's_order": {"agree": 6, "disagree": 0}, "mean_difference": -0.102, "mean_absolute_difference_as_percent_of_the_mean_size": 9.4, "mean_absolute_difference_in_changes_between_members_as_percent_of_their_mean_size": 5.4}, "ωB97M-V against r²SCAN+rVV10": {"on_each_member's_sign": {"agree": 3, "disagree": 0}, "on_each_pair's_order": {"agree": 2, "disagree": 0, "too_close_to_tell": 1}, "mean_difference": 0.177, "mean_absolute_difference_as_percent_of_the_mean_size": 13.2, "mean_absolute_difference_in_changes_between_members_as_percent_of_their_mean_size": 54.2}, "RPBE against r²SCAN+rVV10": {"on_each_member's_sign": {"agree": 4, "disagree": 0}, "on_each_pair's_order": {"agree": 5, "disagree": 1}, "mean_difference": 0.0975, "mean_absolute_difference_as_percent_of_the_mean_size": 9.4, "mean_absolute_difference_in_changes_between_members_as_percent_of_their_mean_size": 17.5}}}, {"quantity": "the saddle's energy from the gas, in eV", "methods_and_checks": [{"for": ["Cl₂"], "about": "Plane-wave PAW DFT on slabs in the DFT code, with no zero-point terms. A learned potential proposed the structures, r²SCAN+rVV10 converged them, and any other method is a single point on those. Where 17 saddles from the same search were set against experiments, mostly for small molecules on silicon and metals, r²SCAN+rVV10's energy from the gas was off by 0.38 eV on average (70% of their mean size), and too low in 16. Against seven measured activation energies of eliminations from silanes, halodisilanes and germanes in the gas, r²SCAN+rVV10 with zero-point terms was off by 0.18 eV on average (8%), and missed our mark on the changes between like reactions (0.28 eV off, or about 100% of their mean size). On those molecules ωB97M-V (7%) and CCSD(T) (5%) met our marks. The highest step of one atom's removal didn't predict the measured activation energies of eight whole etches of Si and SiO₂, and missed our mark. Three of those, all by halogens or their atoms, had a stage for which no path to a stable product was found, and the other five were off by 0.8 eV on average (about 80%). RPBE has no dispersion term, so can put a state that dispersion binds, as it does a large adsorbed molecule, far too high. The methods' agreement is therefore also counted without it. A value “on a cluster” is a hybrid's on the slab, corrected to the named method on a cluster that is cut from it, and so isn't independent of that hybrid's."}, {"for": ["F₂", "HCl", "HF", "H₂O", "H₂O₂"], "about": "Plane-wave PAW DFT on slabs in the DFT code, with no zero-point terms. A learned potential proposed the structures, r²SCAN+rVV10 converged them, and any other method is a single point on those. Where 17 saddles from the same search were set against experiments, mostly for small molecules on silicon and metals, r²SCAN+rVV10's energy from the gas was off by 0.38 eV on average (70% of their mean size), and too low in 16. Against seven measured activation energies of eliminations from silanes, halodisilanes and germanes in the gas, r²SCAN+rVV10 with zero-point terms was off by 0.18 eV on average (8%), and missed our mark on the changes between like reactions (0.28 eV off, or about 100% of their mean size). On those molecules ωB97M-V (7%) and CCSD(T) (5%) met our marks. The highest step of one atom's removal didn't predict the measured activation energies of eight whole etches of Si and SiO₂, and missed our mark. Three of those, all by halogens or their atoms, had a stage for which no path to a stable product was found, and the other five were off by 0.8 eV on average (about 80%). RPBE has no dispersion term, so can put a state that dispersion binds, as it does a large adsorbed molecule, far too high. The methods' agreement is therefore also counted without it."}], "members": [{"member": "Cl₂", "note": "Its own record lists a doubt. A search for the etchant's first reaction there has a record of its own. Its path was found by leading the etchant in along one line, and a free one may react elsewhere first. Its molecule's second half binds only later, and may well land elsewhere.", "r²SCAN+rVV10": 0.05, "HSE06-D3(BJ)": 0.24, "rev-vdW-DF2": -0.06, "RPBE": 0.44, "ωB97M-V on a cluster": 0.62}, {"member": "F₂", "note": "No path was found. A search for the etchant's first reaction there has a record of its own."}, {"member": "HCl", "note": "Its own record lists a doubt.", "r²SCAN+rVV10": 1.17, "HSE06-D3(BJ)": 1.26, "rev-vdW-DF2": 1.07, "RPBE": 1.56, "ωB97M-V": 1.4}, {"member": "HF", "note": "Its own record lists a doubt.", "r²SCAN+rVV10": 1.22, "HSE06-D3(BJ)": 1.36, "rev-vdW-DF2": 1.14, "RPBE": 1.44, "ωB97M-V": 1.4}, {"member": "H₂O", "note": "Its own record lists a doubt.", "r²SCAN+rVV10": 0.95, "HSE06-D3(BJ)": 1.01, "rev-vdW-DF2": 0.9, "RPBE": 1.32, "ωB97M-V": 1.06}, {"member": "H₂O₂", "note": "No path was found. A search for the etchant's first reaction there has a record of its own."}], "agreement": {"margin": 0.03, "all methods but RPBE and ωB97M-V on a cluster": {"on_each_member's_sign": {"agree": 3, "disagree": 1}, "on_each_pair's_order": {"agree": 5, "disagree": 0, "too_close_to_tell": 1}}, "all methods": {"on_each_member's_sign": {"agree": 3, "disagree": 1}, "on_each_pair's_order": {"agree": 5, "disagree": 1}}, "HSE06-D3(BJ) against r²SCAN+rVV10": {"on_each_member's_sign": {"agree": 4, "disagree": 0}, "on_each_pair's_order": {"agree": 6, "disagree": 0}, "mean_difference": 0.12, "mean_absolute_difference_as_percent_of_the_mean_size": 14.2, "mean_absolute_difference_in_changes_between_members_as_percent_of_their_mean_size": 11.8}, "rev-vdW-DF2 against r²SCAN+rVV10": {"on_each_member's_sign": {"agree": 3, "disagree": 1}, "on_each_pair's_order": {"agree": 6, "disagree": 0}, "mean_difference": -0.085, "mean_absolute_difference_as_percent_of_the_mean_size": 10.0, "mean_absolute_difference_in_changes_between_members_as_percent_of_their_mean_size": 5.4}, "ωB97M-V against r²SCAN+rVV10": {"on_each_member's_sign": {"agree": 3, "disagree": 0}, "on_each_pair's_order": {"agree": 2, "disagree": 0, "too_close_to_tell": 1}, "mean_difference": 0.173, "mean_absolute_difference_as_percent_of_the_mean_size": 15.6, "mean_absolute_difference_in_changes_between_members_as_percent_of_their_mean_size": 44.4}, "RPBE against r²SCAN+rVV10": {"on_each_member's_sign": {"agree": 4, "disagree": 0}, "on_each_pair's_order": {"agree": 5, "disagree": 1}, "mean_difference": 0.343, "mean_absolute_difference_as_percent_of_the_mean_size": 40.4, "mean_absolute_difference_in_changes_between_members_as_percent_of_their_mean_size": 14.2}}}, {"quantity": "the adsorption energy, in eV", "methods_and_checks": [{"for": ["Cl₂"], "about": "Plane-wave PAW DFT on slabs in the DFT code, with no zero-point terms. A learned potential proposed the structures, r²SCAN+rVV10 converged them, and any other method is a single point on those. Where 17 saddles from the same search were set against experiments, mostly for small molecules on silicon and metals, r²SCAN+rVV10's energy from the gas was off by 0.38 eV on average (70% of their mean size), and too low in 16. Against seven measured activation energies of eliminations from silanes, halodisilanes and germanes in the gas, r²SCAN+rVV10 with zero-point terms was off by 0.18 eV on average (8%), and missed our mark on the changes between like reactions (0.28 eV off, or about 100% of their mean size). On those molecules ωB97M-V (7%) and CCSD(T) (5%) met our marks. The highest step of one atom's removal didn't predict the measured activation energies of eight whole etches of Si and SiO₂, and missed our mark. Three of those, all by halogens or their atoms, had a stage for which no path to a stable product was found, and the other five were off by 0.8 eV on average (about 80%). RPBE has no dispersion term, so can put a state that dispersion binds, as it does a large adsorbed molecule, far too high. The methods' agreement is therefore also counted without it. A value “on a cluster” is a hybrid's on the slab, corrected to the named method on a cluster that is cut from it, and so isn't independent of that hybrid's."}, {"for": ["HCl", "HF", "H₂O"], "about": "Plane-wave PAW DFT on slabs in the DFT code, with no zero-point terms. A learned potential proposed the structures, r²SCAN+rVV10 converged them, and any other method is a single point on those. Where 17 saddles from the same search were set against experiments, mostly for small molecules on silicon and metals, r²SCAN+rVV10's energy from the gas was off by 0.38 eV on average (70% of their mean size), and too low in 16. Against seven measured activation energies of eliminations from silanes, halodisilanes and germanes in the gas, r²SCAN+rVV10 with zero-point terms was off by 0.18 eV on average (8%), and missed our mark on the changes between like reactions (0.28 eV off, or about 100% of their mean size). On those molecules ωB97M-V (7%) and CCSD(T) (5%) met our marks. The highest step of one atom's removal didn't predict the measured activation energies of eight whole etches of Si and SiO₂, and missed our mark. Three of those, all by halogens or their atoms, had a stage for which no path to a stable product was found, and the other five were off by 0.8 eV on average (about 80%). RPBE has no dispersion term, so can put a state that dispersion binds, as it does a large adsorbed molecule, far too high. The methods' agreement is therefore also counted without it."}], "members": [{"member": "Cl₂", "note": "Its own record lists a doubt. A search for the etchant's first reaction there has a record of its own.", "r²SCAN+rVV10": -0.29, "HSE06-D3(BJ)": -0.28, "rev-vdW-DF2": -0.33, "RPBE": 0.05, "ωB97M-V on a cluster": -0.27}, {"member": "HCl", "note": "Its own record lists a doubt.", "r²SCAN+rVV10": -0.2, "HSE06-D3(BJ)": -0.25, "rev-vdW-DF2": -0.19, "RPBE": 0.14, "ωB97M-V": -0.22}, {"member": "HF", "note": "Its own record lists a doubt.", "r²SCAN+rVV10": -0.23, "HSE06-D3(BJ)": -0.19, "rev-vdW-DF2": -0.18, "RPBE": 0.04, "ωB97M-V": -0.21}, {"member": "H₂O", "note": "Its own record lists a doubt.", "r²SCAN+rVV10": -0.26, "HSE06-D3(BJ)": -0.24, "rev-vdW-DF2": -0.22, "RPBE": 0.09, "ωB97M-V": -0.27}], "agreement": {"margin": 0.03, "all methods but RPBE and ωB97M-V on a cluster": {"on_each_member's_sign": {"agree": 4, "disagree": 0}, "on_each_pair's_order": {"agree": 1, "disagree": 0, "too_close_to_tell": 5}}, "all methods": {"on_each_member's_sign": {"agree": 0, "disagree": 4}, "on_each_pair's_order": {"agree": 0, "disagree": 2, "too_close_to_tell": 4}}, "HSE06-D3(BJ) against r²SCAN+rVV10": {"on_each_member's_sign": {"agree": 4, "disagree": 0}, "on_each_pair's_order": {"agree": 1, "disagree": 0, "too_close_to_tell": 5}, "mean_difference": 0.005, "mean_absolute_difference_as_percent_of_the_mean_size": 12.2, "mean_absolute_difference_in_changes_between_members_as_percent_of_their_mean_size": 93.3}, "rev-vdW-DF2 against r²SCAN+rVV10": {"on_each_member's_sign": {"agree": 4, "disagree": 0}, "on_each_pair's_order": {"agree": 2, "disagree": 0, "too_close_to_tell": 4}, "mean_difference": 0.015, "mean_absolute_difference_as_percent_of_the_mean_size": 14.3, "mean_absolute_difference_in_changes_between_members_as_percent_of_their_mean_size": 100.0}, "ωB97M-V against r²SCAN+rVV10": {"on_each_member's_sign": {"agree": 3, "disagree": 0}, "on_each_pair's_order": {"agree": 1, "disagree": 0, "too_close_to_tell": 2}, "mean_difference": -0.00333, "mean_absolute_difference_as_percent_of_the_mean_size": 7.2, "mean_absolute_difference_in_changes_between_members_as_percent_of_their_mean_size": 66.7}, "RPBE against r²SCAN+rVV10": {"on_each_member's_sign": {"agree": 0, "disagree": 4}, "on_each_pair's_order": {"agree": 2, "disagree": 0, "too_close_to_tell": 4}, "mean_difference": 0.325, "mean_absolute_difference_as_percent_of_the_mean_size": 132.7, "mean_absolute_difference_in_changes_between_members_as_percent_of_their_mean_size": 80.0}}}, {"quantity": "the reaction energy, in eV", "methods_and_checks": [{"for": ["Cl₂"], "about": "Plane-wave PAW DFT on slabs in the DFT code, with no zero-point terms. A learned potential proposed the structures, r²SCAN+rVV10 converged them, and any other method is a single point on those. Where 17 saddles from the same search were set against experiments, mostly for small molecules on silicon and metals, r²SCAN+rVV10's energy from the gas was off by 0.38 eV on average (70% of their mean size), and too low in 16. Against seven measured activation energies of eliminations from silanes, halodisilanes and germanes in the gas, r²SCAN+rVV10 with zero-point terms was off by 0.18 eV on average (8%), and missed our mark on the changes between like reactions (0.28 eV off, or about 100% of their mean size). On those molecules ωB97M-V (7%) and CCSD(T) (5%) met our marks. The highest step of one atom's removal didn't predict the measured activation energies of eight whole etches of Si and SiO₂, and missed our mark. Three of those, all by halogens or their atoms, had a stage for which no path to a stable product was found, and the other five were off by 0.8 eV on average (about 80%). RPBE has no dispersion term, so can put a state that dispersion binds, as it does a large adsorbed molecule, far too high. The methods' agreement is therefore also counted without it. A value “on a cluster” is a hybrid's on the slab, corrected to the named method on a cluster that is cut from it, and so isn't independent of that hybrid's."}, {"for": ["F₂", "HCl", "HF", "H₂O", "H₂O₂"], "about": "Plane-wave PAW DFT on slabs in the DFT code, with no zero-point terms. A learned potential proposed the structures, r²SCAN+rVV10 converged them, and any other method is a single point on those. Where 17 saddles from the same search were set against experiments, mostly for small molecules on silicon and metals, r²SCAN+rVV10's energy from the gas was off by 0.38 eV on average (70% of their mean size), and too low in 16. Against seven measured activation energies of eliminations from silanes, halodisilanes and germanes in the gas, r²SCAN+rVV10 with zero-point terms was off by 0.18 eV on average (8%), and missed our mark on the changes between like reactions (0.28 eV off, or about 100% of their mean size). On those molecules ωB97M-V (7%) and CCSD(T) (5%) met our marks. The highest step of one atom's removal didn't predict the measured activation energies of eight whole etches of Si and SiO₂, and missed our mark. Three of those, all by halogens or their atoms, had a stage for which no path to a stable product was found, and the other five were off by 0.8 eV on average (about 80%). RPBE has no dispersion term, so can put a state that dispersion binds, as it does a large adsorbed molecule, far too high. The methods' agreement is therefore also counted without it."}], "members": [{"member": "Cl₂", "note": "Its own record lists a doubt. A search for the etchant's first reaction there has a record of its own. It's to the lowest product found. The path's own is -3.21 eV in r²SCAN+rVV10.", "r²SCAN+rVV10": -3.36, "HSE06-D3(BJ)": -3.37, "rev-vdW-DF2": -3.1, "RPBE": -2.51, "ωB97M-V on a cluster": -3.43}, {"member": "F₂", "note": "Its own record lists a doubt. A search for the etchant's first reaction there has a record of its own. It's to the lowest product found. The first search's product gives -7.08 eV in r²SCAN+rVV10.", "r²SCAN+rVV10": -7.23, "HSE06-D3(BJ)": -7.05, "rev-vdW-DF2": -6.88, "RPBE": -6.31, "ωB97M-V": -7.34}, {"member": "HCl", "note": "Its own record lists a doubt.", "r²SCAN+rVV10": -0.85, "HSE06-D3(BJ)": -0.85, "rev-vdW-DF2": -0.77, "RPBE": -0.34, "ωB97M-V": -0.92}, {"member": "HF", "note": "Its own record lists a doubt.", "r²SCAN+rVV10": -1.16, "HSE06-D3(BJ)": -0.99, "rev-vdW-DF2": -1.03, "RPBE": -0.66, "ωB97M-V": -1.19}, {"member": "H₂O", "note": "Its own record lists a doubt. It's to the lowest product found. The path's own is -0.70 eV in r²SCAN+rVV10.", "r²SCAN+rVV10": -0.77, "HSE06-D3(BJ)": -0.65, "rev-vdW-DF2": -0.67, "RPBE": -0.23, "ωB97M-V": -0.78}, {"member": "H₂O₂", "note": "Its own record lists a doubt. A search for the etchant's first reaction there has a record of its own.", "r²SCAN+rVV10": -4.66, "HSE06-D3(BJ)": -4.52, "rev-vdW-DF2": -4.38, "RPBE": -3.79, "ωB97M-V": -4.69}], "agreement": {"margin": 0.03, "all methods but RPBE and ωB97M-V on a cluster": {"on_each_member's_sign": {"agree": 6, "disagree": 0}, "on_each_pair's_order": {"agree": 15, "disagree": 0}}, "all methods": {"on_each_member's_sign": {"agree": 6, "disagree": 0}, "on_each_pair's_order": {"agree": 15, "disagree": 0}}, "HSE06-D3(BJ) against r²SCAN+rVV10": {"on_each_member's_sign": {"agree": 6, "disagree": 0}, "on_each_pair's_order": {"agree": 15, "disagree": 0}, "mean_difference": 0.1, "mean_absolute_difference_as_percent_of_the_mean_size": 3.4, "mean_absolute_difference_in_changes_between_members_as_percent_of_their_mean_size": 3.2}, "rev-vdW-DF2 against r²SCAN+rVV10": {"on_each_member's_sign": {"agree": 6, "disagree": 0}, "on_each_pair's_order": {"agree": 15, "disagree": 0}, "mean_difference": 0.2, "mean_absolute_difference_as_percent_of_the_mean_size": 6.7, "mean_absolute_difference_in_changes_between_members_as_percent_of_their_mean_size": 4.4}, "ωB97M-V against r²SCAN+rVV10": {"on_each_member's_sign": {"agree": 5, "disagree": 0}, "on_each_pair's_order": {"agree": 10, "disagree": 0}, "mean_difference": -0.05, "mean_absolute_difference_as_percent_of_the_mean_size": 1.7, "mean_absolute_difference_in_changes_between_members_as_percent_of_their_mean_size": 1.4}, "RPBE against r²SCAN+rVV10": {"on_each_member's_sign": {"agree": 6, "disagree": 0}, "on_each_pair's_order": {"agree": 15, "disagree": 0}, "mean_difference": 0.698, "mean_absolute_difference_as_percent_of_the_mean_size": 23.2, "mean_absolute_difference_in_changes_between_members_as_percent_of_their_mean_size": 7.6}}}]}